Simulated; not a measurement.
{"formula": "LaBi3Cr4O12", "space_group": "Pm", "property": "effective masses", "method": {"name": "r²SCAN+U without spin–orbit coupling or phonons, as the bare bands' conductivity masses, averaged over each edge's carriers at 300 K", "program": "The DFT code and BoltzTraP2 26.3.1", "known_error": "We have no test on magnets, whose masses depend strongly on the functional and the U."}, "notes": ["A carrier's mass is the harmonic mean over directions.", "The distance to the next band is the least at one k-point, among the states within 0.1 eV of the edge.", "Spin–orbit coupling on its heavy atoms can change the masses markedly.", "The moments are held in their order, which a real crystal may have lost at 300 K. Another order, even of nearly the same energy, can halve or double a heavy mass.", "These masses can depend strongly on the U, and with the same U two codes differed by a quarter in one of our tests. Real carriers in such a crystal may hop as small polarons, which are left out.", "Coordinates of k are in the reciprocal axes of the conventional cell.", "The remaining notes are on the crystal's structure and ground state.", "In our tests on oxides, the gap in r²SCAN with a U missed measured ones by 0.5 eV on average, and was about as often too wide as too narrow.", "With spin–orbit coupling a gap in r²SCAN+U is usually too narrow, so it needn't be nearer the real one than the gap without.", "r²SCAN+U can choose the wrong magnetic order, or give one to a crystal that really has none."], "caution": "Some of these results are doubtful; see the notes after them.", "values": {"electron_mass_mₑ": 1.2, "electron_masses_by_direction_mₑ": {"along b": 0.88, "at 3° from [10−1]": 1.4, "at 4° from [101]": 1.9}, "electron_density_of_states_mass_mₑ": 1.9, "effective_density_of_conduction_states_at_300_K_per_cm3": 6.7e+19, "conduction_bottom_at": "zone-boundary point k = (0.5, 0, −0.5)", "distance_to_the_next_conduction_band_of_its_spin_eV": 0.0, "hole_mass_mₑ": 1.9, "hole_masses_by_direction_mₑ": {"at 3° from c": 1.3, "at 3° from the normal to the bc plane": 1.9, "along b": 4.1}, "hole_density_of_states_mass_mₑ": 2.4, "effective_density_of_valence_states_at_300_K_per_cm3": 9.3e+19, "valence_top_at": "zone-boundary point k = (0, 0.5, 0.5)", "distance_to_the_next_valence_band_of_its_spin_eV": 0.11}, "structure": {"cell": {"a": 5.436, "b": 7.759, "c": 5.552, "beta": 90.21}, "sites": [["La", "1a", -0.0012, 0, -0.0051], ["Bi", "1a", 0.4836, 0, 0.5036], ["Bi", "1b", 0.496, 0.5, 0.4106], ["Bi", "1b", 0.9814, 0.5, 0.9097], ["Cr", "2c", 0.4892, 0.251, 0.9578], ["Cr", "2c", 0.991, 0.2511, 0.4571], ["O", "1a", 0.5596, 0, 0.9348], ["O", "1a", 0.9052, 0, 0.4442], ["O", "1b", 0.0765, 0.5, 0.4778], ["O", "1b", 0.4045, 0.5, 0.9861], ["O", "2c", 0.1971, 0.2137, 0.7487], ["O", "2c", 0.2852, 0.2069, 0.2511], ["O", "2c", 0.6967, 0.2925, 0.6659], ["O", "2c", 0.7868, 0.2913, 0.1631]], "relaxed_in": "r²SCAN+U (U = 1 eV on Cr)", "starting_structure": "a guess, made by putting other elements into another crystal's structure, and relaxing or resizing it with learned potentials"}, "ground_state": {"method": "r²SCAN+U", "program": "dft", "energy_above_hull_meV_per_atom": 18, "magnetic_order": "antiferromagnetic"}, "notes_on_the_results": {"notes": ["HSE06 puts the conduction bottom at zone-boundary point k = (0.5, 0.5, 0), so the electrons' masses may differ from these."]}, "run_times": {"this_property": ["r²SCAN+U single point with band energies, 5 runs (20 atoms, 168 k-points, spin-polarised): from 73 s (bands at 110 k-points) to 2.4 min (bands at 320 k-points) on 16 vCPUs (AMD EPYC), summing to 9.4 min.", "BoltzTraP2, band interpolation and Boltzmann transport (20 atoms, 16 bands, 636 irreducible k-points): 14 s on 4 vCPUs (AMD EPYC).", "Together these used 2.5 vCPU-hours."]}}